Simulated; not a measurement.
{"formula": "MgRh6Zn5", "space_group": "Immm", "property": "electric field gradients and quadrupole couplings", "method": {"name": "r²SCAN", "program": "dft", "known_error": "In our tests on 74 crystals, 83 quadrupole couplings of various elements lay typically 10% from the measured ones, and within 25% four times in five, though small ones can be far off."}, "notes": ["The gradients are for atoms at rest. Vzz is the tensor's principal value of largest size. A coupling is the size of eQVzz/h, for the isotope's tabulated quadrupole moment Q (Stone, IAEA, INDC(NDS)-0833, 2021). A site's number counts its element's sites in the structure's order."], "caution": "Some of these results are doubtful; see the notes after them.", "values": {"sites": {"Mg": {"Vzz_1e21_V_per_m2": 0.05, "asymmetry": 0.84, "isotope": "25Mg", "quadrupole_coupling_size_MHz": 0.251, "highest_NQR_line_MHz": 0.068}, "Rh1": {"Vzz_1e21_V_per_m2": 0.47, "asymmetry": 0.03}, "Rh2": {"Vzz_1e21_V_per_m2": null}, "Zn1": {"Vzz_1e21_V_per_m2": 0.52, "asymmetry": 0.54, "Vzz_axis": "along c", "isotope": "67Zn", "quadrupole_coupling_size_MHz": 1.53, "highest_NQR_line_MHz": 0.436}, "Zn2": {"Vzz_1e21_V_per_m2": -0.08, "asymmetry": 0.64, "Vzz_axis": "along c", "isotope": "67Zn", "quadrupole_coupling_size_MHz": 0.223, "highest_NQR_line_MHz": 0.063}, "Zn3": {"Vzz_1e21_V_per_m2": -0.27, "asymmetry": 0.5, "Vzz_axis": "along c", "isotope": "67Zn", "quadrupole_coupling_size_MHz": 0.798, "highest_NQR_line_MHz": 0.229}}}, "structure": {"cell": {"a": 4.244, "b": 6.006, "c": 12.724}, "sites": [["Mg", "2a", 0, 0, 0], ["Rh", "4h", 0, 0.2409, 0.5], ["Rh", "8l", 0, 0.2546, 0.1696], ["Zn", "2d", 0.5, 0, 0.5], ["Zn", "4i", 0, 0, 0.3323], ["Zn", "4j", 0.5, 0, 0.1626]], "relaxed_in": "r²SCAN", "starting_structure": "a calculated one from the Alexandria database"}, "ground_state": {"method": "r²SCAN", "program": "dft", "energy_above_hull_meV_per_atom": 0, "magnetic_order": "none"}, "notes_on_the_results": {"notes": ["In 10²¹ V/m², Vzz comes out as −0.36 (asymmetry 0.67) at Rh2. That isn't given as a value, since it changes much with the k-points.", "At Zn2, a coarser mesh of k-points changes the gradient by 38%.", "At Zn3, a coarser mesh of k-points changes the gradient by 12%.", "At Mg and Rh1, a coarser mesh of k-points may change the gradient by up to a quarter, or by 0.04 × 10²¹ V/m² where it is small.", "Where the asymmetry is near 1, Vzz's sign and axis say little."]}, "run_times": {"this_property": ["r²SCAN single point with electric field gradients (12 atoms, 1,125 k-points): 18 s on 16 vCPUs (AMD EPYC).", "r²SCAN single point with electric field gradients (12 atoms, 540 k-points): 57 s on 4 vCPUs (Intel Xeon).", "Together these used 8.6 vCPU-minutes."]}}